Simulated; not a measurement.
{"formula": "Li2Ce2Ge3", "space_group": "Cmcm", "property": "a calculation that gave no result", "of": {"calculation": "magnetocrystalline anisotropy", "settings": {"functional": "r2SCAN", "self-consistent": false}}, "method": {"name": "magnetocrystalline anisotropy, for the crystal as relaxed in r²SCAN", "program": "dft"}, "notes": ["The remaining notes are on the crystal's structure and ground state.", "r²SCAN leaves the 4f electron of trivalent Ce at the Fermi level, which can make an insulator a metal. A partly filled 4f shell has several states in r²SCAN, and a calculation can end in one that is up to 0.1 eV per atom above the lowest.", "r²SCAN can give a metal moments that are too large, or that the real one lacks, and can choose the wrong order."], "caution": "The crystal's structure or ground state is in some doubt; see the notes after the results.", "structure": {"cell": {"a": 4.498, "b": 18.804, "c": 6.949}, "sites": [["Li", "8f", 0, 0.1903, 0.0614], ["Ce", "4c", 0, 0.3413, 0.25], ["Ce", "4c", 0, 0.5521, 0.25], ["Ge", "4c", 0, 0.7202, 0.25], ["Ge", "8f", 0, 0.0612, 0.5689]], "relaxed_in": "r²SCAN", "starting_structure": "a measured one from the Crystallography Open Database"}, "ground_state": {"method": "r²SCAN", "program": "dft", "energy_above_hull_meV_per_atom": 0, "magnetic_order": "antiferromagnetic", "kind_of_order_is_decided_in_this_method": false}, "notes_on_the_results": {"notes": ["The anisotropy is not settled, since the spins' response to spin–orbit coupling could not be solved.", "The remaining notes are on the crystal's structure and ground state.", "The magnetic order is undecided, since the states that were compared may fill their orbitals differently.", "In its magnetic order, a distortion shifts atoms by up to 0.02 Å, which is averaged out in the structure that is given."]}, "run_times": {"this_calculation": ["r²SCAN single point with force-theorem magnetic anisotropy, stopped by an error (28 atoms, 80 k-points, spin-polarised): 38 min on 16 vCPUs (AMD EPYC)."]}}